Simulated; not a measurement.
{"formula": "Mg4ScS5", "space_group": "I4/mmm", "property": "orbital make-up of the electronic states", "method": {"name": "r²SCAN, with Löwdin's projections of the states", "program": "our DFT code", "known_error": "In our tests on 61 crystals, our DFT code and VASP agreed within 0.05 eV on a centre and 1 point on a share nine times in ten, but another choice of orbitals often changes a share by 10 to 60% of itself, and typically moves a centre by 0.1 eV, or by 0.3 for an early metal's d and 0.7 for a metal's p."}, "notes": ["Our DFT code projects the states on free atoms' orbitals, made orthogonal by Löwdin's method, and our own script averages over energy, so counts and shares are approximate.", "A shell's centre is the mean energy of the middle 80% of its filled states, over all its element's atoms, and its marks are the means around their 10% and 90% points. Its count includes its share of the bonds, so a formally empty shell has one too.", "Energies are from the Fermi level, and states are counted down to −17 eV. A shell may have gaps between its marks, so its centre is a mean and needn't be a level. Weight in a distant band can pull a mark far out, and the centre too.", "Densities of states are of both spins, and are converged to about 5%, except beside narrow peaks and in dips. Those at the Fermi level are averaged over about 0.1 eV, so beside a steep edge they take in its tail.", "The rest of the states lies in shells that aren't named, such as most elements' outer s, or in no orbital, as between the atoms. Most metals' empty p shells aren't projected on, so their neighbours' counts and shares take in part of that weight.", "The d shell of Sc is wide enough to take in part of the neighbours' states, so its weight in the filled states and at the Fermi level can be too high."], "values": {"filled_shells": {"Sc 3d": {"electrons_per_atom": 2.0, "centre_eV": null, "lower_mark_eV": null, "upper_mark_eV": -0.2}, "S 3p": {"electrons_per_atom": 5.3, "centre_eV": -5.51, "lower_mark_eV": -7.4, "upper_mark_eV": -4.1}}, "states_at_the_fermi_level_per_eV_per_atom": 0.16, "mean_states_per_eV_per_atom_in_ranges_from_the_fermi_level": {"−1.5 to 0 eV": 0.066, "−0.3 to 0 eV": 0.16, "0 to 0.3 eV": 0.19, "0 to 1.5 eV": 0.4}, "shares_at_the_fermi_level_percent": {"Sc 3d": 78, "S 3p": 5, "the rest": 16}, "states_at_the_fermi_level_per_eV_per_atom_of_its_element": {"Sc 3d": 1.28, "S 3p": 0.018}}, "structure": {"cell": {"a": 3.668, "c": 26.256}, "sites": [["Mg", "4e", 0, 0, 0.2006], ["Mg", "4e", 0, 0, 0.3993], ["Sc", "2a", 0, 0, 0], ["S", "2b", 0, 0, 0.5], ["S", "4e", 0, 0, 0.1013], ["S", "4e", 0, 0, 0.2998]], "relaxed_in": "r²SCAN", "starting_structure": "a calculated one from the Alexandria database"}, "ground_state": {"method": "r²SCAN", "program": "our DFT code", "energy_above_hull_meV_per_atom": 41, "magnetic_order": "none"}, "notes_on_the_results": {"notes": ["Part of Sc 3d lies far down, among the s bands, which pull its lower mark down to −10.6 eV, and can pull its centre too, which comes out at −3.71 eV, so neither is given as a value.", "Within 1.5 eV of the Fermi level the density of states, per eV and atom and averaged over about 0.1 eV, is highest (0.75) at +1.30 eV. Within 1.5 eV of the Fermi level it is lowest (0.014) at the lower end of that range."]}, "run_times": {"this_property": ["Our DFT code, r²SCAN single point with density of states (10 atoms, 10×10×10 k-mesh, 18×18×18 k-mesh for the density of states): 28 s on 16 vCPUs (AMD EPYC)."]}}